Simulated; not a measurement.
{"series": "A molecule breaks one of a surface atom's bonds (the proton's relay: none; the surface: 4H-SiC(0001), with one H on each top Si atom; the site: 1; the bond: to *C (a back bond); the atom's end groups: H; the atom's bonds to the solid: 3)", "what_changes": "the etchant", "about": "These values are gathered from the members' own records, and the series may have further members that aren't given here. A pair of members is compared in the methods that have both. The methods disagree on it if two put it in opposite orders, each by more than any stated margin, and it's otherwise too close to tell if one is within that margin. Signs are counted likewise. A percentage is null where the mean size is within the margin. Agreement between methods doesn't show that they're right.", "quantities": [{"quantity": "the barrier from the lowest earlier minimum on the surface to the saddle, in eV", "methods_and_checks": [{"for": ["F₂", "H₂O₂"], "about": "Plane-wave PAW DFT on slabs in VASP 6.6.1, with no zero-point terms. A learned potential proposed the structures, r²SCAN+rVV10 converged them, and any other method is a single point on those. Where 17 saddles from the same search were set against experiments, mostly for small molecules on silicon and metals, r²SCAN+rVV10's energy from the gas was off by 0.38 eV on average (70% of their mean size), and too low in 16. Against seven measured activation energies of eliminations from silanes, halodisilanes and germanes in the gas, r²SCAN+rVV10 with zero-point terms was off by 0.18 eV on average (8%), and missed our mark on the changes between like reactions (0.28 eV off, or about 100% of their mean size). On those molecules ωB97M-V (7%) and CCSD(T) (5%) met our marks. The highest step of one atom's removal didn't predict the measured activation energies of eight whole etches of Si and SiO₂, and missed our mark. Three of those, all by halogens or their atoms, had a stage for which no path to a stable product was found, and the other five were off by 0.8 eV on average (about 80%). These checks, and any counts of repeated searches, are from calculations in our DFT code, another code. The quickest 26 of 28 steps that were searched afresh in both codes had the same sort of outcome, though in one a search found only a part of the path. Their r²SCAN+rVV10 barriers and other energies differed by a mean 0.018 eV (under 2%), and by at most 0.05 eV but for two reaction energies (0.13 and 0.28 eV), whose searches probably found different products. The other 2 weren't compared. RPBE has no dispersion term, so can put a state that dispersion binds, as it does a large adsorbed molecule, far too high. The methods' agreement is therefore also counted without it."}, {"for": ["HCl", "HF", "H₂O"], "about": "Plane-wave PAW DFT on slabs in VASP 6.6.1, with no zero-point terms. A learned potential proposed the structures, r²SCAN+rVV10 converged them, and any other method is a single point on those. Where 17 saddles from the same search were set against experiments, mostly for small molecules on silicon and metals, r²SCAN+rVV10's energy from the gas was off by 0.38 eV on average (70% of their mean size), and too low in 16. Against seven measured activation energies of eliminations from silanes, halodisilanes and germanes in the gas, r²SCAN+rVV10 with zero-point terms was off by 0.18 eV on average (8%), and missed our mark on the changes between like reactions (0.28 eV off, or about 100% of their mean size). On those molecules ωB97M-V (7%) and CCSD(T) (5%) met our marks. The highest step of one atom's removal didn't predict the measured activation energies of eight whole etches of Si and SiO₂, and missed our mark. Three of those, all by halogens or their atoms, had a stage for which no path to a stable product was found, and the other five were off by 0.8 eV on average (about 80%). These checks, and any counts of repeated searches, are from calculations in our DFT code, another code. The quickest 26 of 28 steps that were searched afresh in both codes had the same sort of outcome, though in one a search found only a part of the path. Their r²SCAN+rVV10 barriers and other energies differed by a mean 0.018 eV (under 2%), and by at most 0.05 eV but for two reaction energies (0.13 and 0.28 eV), whose searches probably found different products. The other 2 weren't compared. RPBE has no dispersion term, so can put a state that dispersion binds, as it does a large adsorbed molecule, far too high. The methods' agreement is therefore also counted without it. A value “on a cluster” is a hybrid's on the slab, corrected to the named method on a cluster that is cut from it, and so isn't independent of that hybrid's."}], "members": [{"member": "F₂", "note": "No path was found. A search for the etchant's first reaction there has a record of its own. In its product one of the etchant's halogens bridges two atoms."}, {"member": "HCl", "note": "Its own record lists a doubt.", "r²SCAN+rVV10": 2.67, "HSE06-D3(BJ)": 2.65, "rev-vdW-DF2": 2.57, "RPBE": 2.97, "ωB97M-V on a cluster": 2.87}, {"member": "HF", "note": "Its own record lists a doubt.", "r²SCAN+rVV10": 2.25, "HSE06-D3(BJ)": 2.34, "rev-vdW-DF2": 2.23, "RPBE": 2.56, "ωB97M-V on a cluster": 2.4}, {"member": "H₂O", "note": "Its own record lists a doubt.", "r²SCAN+rVV10": 2.32, "HSE06-D3(BJ)": 2.34, "rev-vdW-DF2": 2.35, "RPBE": 2.77, "ωB97M-V on a cluster": 2.45}, {"member": "H₂O₂", "note": "The etchant first binds elsewhere (H119–O121), so the path includes its moves there and back."}], "agreement": {"margin": 0.03, "all methods but RPBE and ωB97M-V on a cluster": {"on_each_member's_sign": {"agree": 3, "disagree": 0}, "on_each_pair's_order": {"agree": 2, "disagree": 0, "too_close_to_tell": 1}}, "all methods": {"on_each_member's_sign": {"agree": 3, "disagree": 0}, "on_each_pair's_order": {"agree": 2, "disagree": 0, "too_close_to_tell": 1}}, "HSE06-D3(BJ) against r²SCAN+rVV10": {"on_each_member's_sign": {"agree": 3, "disagree": 0}, "on_each_pair's_order": {"agree": 2, "disagree": 0, "too_close_to_tell": 1}, "mean_difference": 0.03, "mean_absolute_difference_as_percent_of_the_mean_size": 1.8, "mean_absolute_difference_in_changes_between_members_as_percent_of_their_mean_size": 26.2}, "rev-vdW-DF2 against r²SCAN+rVV10": {"on_each_member's_sign": {"agree": 3, "disagree": 0}, "on_each_pair's_order": {"agree": 3, "disagree": 0}, "mean_difference": -0.03, "mean_absolute_difference_as_percent_of_the_mean_size": 2.1, "mean_absolute_difference_in_changes_between_members_as_percent_of_their_mean_size": 31.0}, "RPBE against r²SCAN+rVV10": {"on_each_member's_sign": {"agree": 3, "disagree": 0}, "on_each_pair's_order": {"agree": 3, "disagree": 0}, "mean_difference": 0.353, "mean_absolute_difference_as_percent_of_the_mean_size": 14.6, "mean_absolute_difference_in_changes_between_members_as_percent_of_their_mean_size": 35.7}, "ωB97M-V on a cluster against r²SCAN+rVV10": {"on_each_member's_sign": {"agree": 3, "disagree": 0}, "on_each_pair's_order": {"agree": 3, "disagree": 0}, "mean_difference": 0.16, "mean_absolute_difference_as_percent_of_the_mean_size": 6.6, "mean_absolute_difference_in_changes_between_members_as_percent_of_their_mean_size": 16.7}}}, {"quantity": "the largest rise on the whole way from the reactants to the products, any desorption included, in eV", "methods_and_checks": [{"for": ["F₂", "H₂O₂"], "about": "Plane-wave PAW DFT on slabs in VASP 6.6.1, with no zero-point terms. A learned potential proposed the structures, r²SCAN+rVV10 converged them, and any other method is a single point on those. Where 17 saddles from the same search were set against experiments, mostly for small molecules on silicon and metals, r²SCAN+rVV10's energy from the gas was off by 0.38 eV on average (70% of their mean size), and too low in 16. Against seven measured activation energies of eliminations from silanes, halodisilanes and germanes in the gas, r²SCAN+rVV10 with zero-point terms was off by 0.18 eV on average (8%), and missed our mark on the changes between like reactions (0.28 eV off, or about 100% of their mean size). On those molecules ωB97M-V (7%) and CCSD(T) (5%) met our marks. The highest step of one atom's removal didn't predict the measured activation energies of eight whole etches of Si and SiO₂, and missed our mark. Three of those, all by halogens or their atoms, had a stage for which no path to a stable product was found, and the other five were off by 0.8 eV on average (about 80%). These checks, and any counts of repeated searches, are from calculations in our DFT code, another code. The quickest 26 of 28 steps that were searched afresh in both codes had the same sort of outcome, though in one a search found only a part of the path. Their r²SCAN+rVV10 barriers and other energies differed by a mean 0.018 eV (under 2%), and by at most 0.05 eV but for two reaction energies (0.13 and 0.28 eV), whose searches probably found different products. The other 2 weren't compared. RPBE has no dispersion term, so can put a state that dispersion binds, as it does a large adsorbed molecule, far too high. The methods' agreement is therefore also counted without it."}, {"for": ["HCl", "HF", "H₂O"], "about": "Plane-wave PAW DFT on slabs in VASP 6.6.1, with no zero-point terms. A learned potential proposed the structures, r²SCAN+rVV10 converged them, and any other method is a single point on those. Where 17 saddles from the same search were set against experiments, mostly for small molecules on silicon and metals, r²SCAN+rVV10's energy from the gas was off by 0.38 eV on average (70% of their mean size), and too low in 16. Against seven measured activation energies of eliminations from silanes, halodisilanes and germanes in the gas, r²SCAN+rVV10 with zero-point terms was off by 0.18 eV on average (8%), and missed our mark on the changes between like reactions (0.28 eV off, or about 100% of their mean size). On those molecules ωB97M-V (7%) and CCSD(T) (5%) met our marks. The highest step of one atom's removal didn't predict the measured activation energies of eight whole etches of Si and SiO₂, and missed our mark. Three of those, all by halogens or their atoms, had a stage for which no path to a stable product was found, and the other five were off by 0.8 eV on average (about 80%). These checks, and any counts of repeated searches, are from calculations in our DFT code, another code. The quickest 26 of 28 steps that were searched afresh in both codes had the same sort of outcome, though in one a search found only a part of the path. Their r²SCAN+rVV10 barriers and other energies differed by a mean 0.018 eV (under 2%), and by at most 0.05 eV but for two reaction energies (0.13 and 0.28 eV), whose searches probably found different products. The other 2 weren't compared. RPBE has no dispersion term, so can put a state that dispersion binds, as it does a large adsorbed molecule, far too high. The methods' agreement is therefore also counted without it. A value “on a cluster” is a hybrid's on the slab, corrected to the named method on a cluster that is cut from it, and so isn't independent of that hybrid's."}], "members": [{"member": "F₂", "note": "No path was found. A search for the etchant's first reaction there has a record of its own. In its product one of the etchant's halogens bridges two atoms."}, {"member": "HCl", "note": "Its own record lists a doubt.", "r²SCAN+rVV10": 2.67, "HSE06-D3(BJ)": 2.65, "rev-vdW-DF2": 2.57, "RPBE": 3.01, "ωB97M-V on a cluster": 2.87}, {"member": "HF", "note": "Its own record lists a doubt.", "r²SCAN+rVV10": 2.25, "HSE06-D3(BJ)": 2.34, "rev-vdW-DF2": 2.23, "RPBE": 2.56, "ωB97M-V on a cluster": 2.4}, {"member": "H₂O", "note": "Its own record lists a doubt.", "r²SCAN+rVV10": 2.32, "HSE06-D3(BJ)": 2.34, "rev-vdW-DF2": 2.35, "RPBE": 2.81, "ωB97M-V on a cluster": 2.45}, {"member": "H₂O₂", "note": "The etchant first binds elsewhere (H119–O121), so the path includes its moves there and back."}], "agreement": {"margin": 0.03, "all methods but RPBE and ωB97M-V on a cluster": {"on_each_member's_sign": {"agree": 3, "disagree": 0}, "on_each_pair's_order": {"agree": 2, "disagree": 0, "too_close_to_tell": 1}}, "all methods": {"on_each_member's_sign": {"agree": 3, "disagree": 0}, "on_each_pair's_order": {"agree": 2, "disagree": 0, "too_close_to_tell": 1}}, "HSE06-D3(BJ) against r²SCAN+rVV10": {"on_each_member's_sign": {"agree": 3, "disagree": 0}, "on_each_pair's_order": {"agree": 2, "disagree": 0, "too_close_to_tell": 1}, "mean_difference": 0.03, "mean_absolute_difference_as_percent_of_the_mean_size": 1.8, "mean_absolute_difference_in_changes_between_members_as_percent_of_their_mean_size": 26.2}, "rev-vdW-DF2 against r²SCAN+rVV10": {"on_each_member's_sign": {"agree": 3, "disagree": 0}, "on_each_pair's_order": {"agree": 3, "disagree": 0}, "mean_difference": -0.03, "mean_absolute_difference_as_percent_of_the_mean_size": 2.1, "mean_absolute_difference_in_changes_between_members_as_percent_of_their_mean_size": 31.0}, "RPBE against r²SCAN+rVV10": {"on_each_member's_sign": {"agree": 3, "disagree": 0}, "on_each_pair's_order": {"agree": 3, "disagree": 0}, "mean_difference": 0.38, "mean_absolute_difference_as_percent_of_the_mean_size": 15.7, "mean_absolute_difference_in_changes_between_members_as_percent_of_their_mean_size": 42.9}, "ωB97M-V on a cluster against r²SCAN+rVV10": {"on_each_member's_sign": {"agree": 3, "disagree": 0}, "on_each_pair's_order": {"agree": 3, "disagree": 0}, "mean_difference": 0.16, "mean_absolute_difference_as_percent_of_the_mean_size": 6.6, "mean_absolute_difference_in_changes_between_members_as_percent_of_their_mean_size": 16.7}}}, {"quantity": "the saddle's energy from the gas, in eV", "methods_and_checks": [{"for": ["F₂", "H₂O₂"], "about": "Plane-wave PAW DFT on slabs in VASP 6.6.1, with no zero-point terms. A learned potential proposed the structures, r²SCAN+rVV10 converged them, and any other method is a single point on those. Where 17 saddles from the same search were set against experiments, mostly for small molecules on silicon and metals, r²SCAN+rVV10's energy from the gas was off by 0.38 eV on average (70% of their mean size), and too low in 16. Against seven measured activation energies of eliminations from silanes, halodisilanes and germanes in the gas, r²SCAN+rVV10 with zero-point terms was off by 0.18 eV on average (8%), and missed our mark on the changes between like reactions (0.28 eV off, or about 100% of their mean size). On those molecules ωB97M-V (7%) and CCSD(T) (5%) met our marks. The highest step of one atom's removal didn't predict the measured activation energies of eight whole etches of Si and SiO₂, and missed our mark. Three of those, all by halogens or their atoms, had a stage for which no path to a stable product was found, and the other five were off by 0.8 eV on average (about 80%). These checks, and any counts of repeated searches, are from calculations in our DFT code, another code. The quickest 26 of 28 steps that were searched afresh in both codes had the same sort of outcome, though in one a search found only a part of the path. Their r²SCAN+rVV10 barriers and other energies differed by a mean 0.018 eV (under 2%), and by at most 0.05 eV but for two reaction energies (0.13 and 0.28 eV), whose searches probably found different products. The other 2 weren't compared. RPBE has no dispersion term, so can put a state that dispersion binds, as it does a large adsorbed molecule, far too high. The methods' agreement is therefore also counted without it."}, {"for": ["HCl", "HF", "H₂O"], "about": "Plane-wave PAW DFT on slabs in VASP 6.6.1, with no zero-point terms. A learned potential proposed the structures, r²SCAN+rVV10 converged them, and any other method is a single point on those. Where 17 saddles from the same search were set against experiments, mostly for small molecules on silicon and metals, r²SCAN+rVV10's energy from the gas was off by 0.38 eV on average (70% of their mean size), and too low in 16. Against seven measured activation energies of eliminations from silanes, halodisilanes and germanes in the gas, r²SCAN+rVV10 with zero-point terms was off by 0.18 eV on average (8%), and missed our mark on the changes between like reactions (0.28 eV off, or about 100% of their mean size). On those molecules ωB97M-V (7%) and CCSD(T) (5%) met our marks. The highest step of one atom's removal didn't predict the measured activation energies of eight whole etches of Si and SiO₂, and missed our mark. Three of those, all by halogens or their atoms, had a stage for which no path to a stable product was found, and the other five were off by 0.8 eV on average (about 80%). These checks, and any counts of repeated searches, are from calculations in our DFT code, another code. The quickest 26 of 28 steps that were searched afresh in both codes had the same sort of outcome, though in one a search found only a part of the path. Their r²SCAN+rVV10 barriers and other energies differed by a mean 0.018 eV (under 2%), and by at most 0.05 eV but for two reaction energies (0.13 and 0.28 eV), whose searches probably found different products. The other 2 weren't compared. RPBE has no dispersion term, so can put a state that dispersion binds, as it does a large adsorbed molecule, far too high. The methods' agreement is therefore also counted without it. A value “on a cluster” is a hybrid's on the slab, corrected to the named method on a cluster that is cut from it, and so isn't independent of that hybrid's."}], "members": [{"member": "F₂", "note": "No path was found. A search for the etchant's first reaction there has a record of its own. In its product one of the etchant's halogens bridges two atoms."}, {"member": "HCl", "note": "Its own record lists a doubt.", "r²SCAN+rVV10": 2.55, "HSE06-D3(BJ)": 2.5, "rev-vdW-DF2": 2.45, "RPBE": 3.01, "ωB97M-V on a cluster": 2.75}, {"member": "HF", "note": "Its own record lists a doubt.", "r²SCAN+rVV10": 2.15, "HSE06-D3(BJ)": 2.23, "rev-vdW-DF2": 2.15, "RPBE": 2.57, "ωB97M-V on a cluster": 2.3}, {"member": "H₂O", "note": "Its own record lists a doubt.", "r²SCAN+rVV10": 2.22, "HSE06-D3(BJ)": 2.23, "rev-vdW-DF2": 2.26, "RPBE": 2.81, "ωB97M-V on a cluster": 2.35}, {"member": "H₂O₂", "note": "The etchant first binds elsewhere (H119–O121), so the path includes its moves there and back."}], "agreement": {"margin": 0.03, "all methods but RPBE and ωB97M-V on a cluster": {"on_each_member's_sign": {"agree": 3, "disagree": 0}, "on_each_pair's_order": {"agree": 2, "disagree": 0, "too_close_to_tell": 1}}, "all methods": {"on_each_member's_sign": {"agree": 3, "disagree": 0}, "on_each_pair's_order": {"agree": 2, "disagree": 0, "too_close_to_tell": 1}}, "HSE06-D3(BJ) against r²SCAN+rVV10": {"on_each_member's_sign": {"agree": 3, "disagree": 0}, "on_each_pair's_order": {"agree": 2, "disagree": 0, "too_close_to_tell": 1}, "mean_difference": 0.0133, "mean_absolute_difference_as_percent_of_the_mean_size": 2.0, "mean_absolute_difference_in_changes_between_members_as_percent_of_their_mean_size": 32.5}, "rev-vdW-DF2 against r²SCAN+rVV10": {"on_each_member's_sign": {"agree": 3, "disagree": 0}, "on_each_pair's_order": {"agree": 3, "disagree": 0}, "mean_difference": -0.02, "mean_absolute_difference_as_percent_of_the_mean_size": 2.0, "mean_absolute_difference_in_changes_between_members_as_percent_of_their_mean_size": 35.0}, "RPBE against r²SCAN+rVV10": {"on_each_member's_sign": {"agree": 3, "disagree": 0}, "on_each_pair's_order": {"agree": 3, "disagree": 0}, "mean_difference": 0.49, "mean_absolute_difference_as_percent_of_the_mean_size": 21.2, "mean_absolute_difference_in_changes_between_members_as_percent_of_their_mean_size": 42.5}, "ωB97M-V on a cluster against r²SCAN+rVV10": {"on_each_member's_sign": {"agree": 3, "disagree": 0}, "on_each_pair's_order": {"agree": 3, "disagree": 0}, "mean_difference": 0.16, "mean_absolute_difference_as_percent_of_the_mean_size": 6.9, "mean_absolute_difference_in_changes_between_members_as_percent_of_their_mean_size": 17.5}}}, {"quantity": "the reaction energy, in eV", "methods_and_checks": [{"for": ["F₂", "H₂O₂"], "about": "Plane-wave PAW DFT on slabs in VASP 6.6.1, with no zero-point terms. A learned potential proposed the structures, r²SCAN+rVV10 converged them, and any other method is a single point on those. Where 17 saddles from the same search were set against experiments, mostly for small molecules on silicon and metals, r²SCAN+rVV10's energy from the gas was off by 0.38 eV on average (70% of their mean size), and too low in 16. Against seven measured activation energies of eliminations from silanes, halodisilanes and germanes in the gas, r²SCAN+rVV10 with zero-point terms was off by 0.18 eV on average (8%), and missed our mark on the changes between like reactions (0.28 eV off, or about 100% of their mean size). On those molecules ωB97M-V (7%) and CCSD(T) (5%) met our marks. The highest step of one atom's removal didn't predict the measured activation energies of eight whole etches of Si and SiO₂, and missed our mark. Three of those, all by halogens or their atoms, had a stage for which no path to a stable product was found, and the other five were off by 0.8 eV on average (about 80%). These checks, and any counts of repeated searches, are from calculations in our DFT code, another code. The quickest 26 of 28 steps that were searched afresh in both codes had the same sort of outcome, though in one a search found only a part of the path. Their r²SCAN+rVV10 barriers and other energies differed by a mean 0.018 eV (under 2%), and by at most 0.05 eV but for two reaction energies (0.13 and 0.28 eV), whose searches probably found different products. The other 2 weren't compared. RPBE has no dispersion term, so can put a state that dispersion binds, as it does a large adsorbed molecule, far too high. The methods' agreement is therefore also counted without it."}, {"for": ["HCl", "HF", "H₂O"], "about": "Plane-wave PAW DFT on slabs in VASP 6.6.1, with no zero-point terms. A learned potential proposed the structures, r²SCAN+rVV10 converged them, and any other method is a single point on those. Where 17 saddles from the same search were set against experiments, mostly for small molecules on silicon and metals, r²SCAN+rVV10's energy from the gas was off by 0.38 eV on average (70% of their mean size), and too low in 16. Against seven measured activation energies of eliminations from silanes, halodisilanes and germanes in the gas, r²SCAN+rVV10 with zero-point terms was off by 0.18 eV on average (8%), and missed our mark on the changes between like reactions (0.28 eV off, or about 100% of their mean size). On those molecules ωB97M-V (7%) and CCSD(T) (5%) met our marks. The highest step of one atom's removal didn't predict the measured activation energies of eight whole etches of Si and SiO₂, and missed our mark. Three of those, all by halogens or their atoms, had a stage for which no path to a stable product was found, and the other five were off by 0.8 eV on average (about 80%). These checks, and any counts of repeated searches, are from calculations in our DFT code, another code. The quickest 26 of 28 steps that were searched afresh in both codes had the same sort of outcome, though in one a search found only a part of the path. Their r²SCAN+rVV10 barriers and other energies differed by a mean 0.018 eV (under 2%), and by at most 0.05 eV but for two reaction energies (0.13 and 0.28 eV), whose searches probably found different products. The other 2 weren't compared. RPBE has no dispersion term, so can put a state that dispersion binds, as it does a large adsorbed molecule, far too high. The methods' agreement is therefore also counted without it. A value “on a cluster” is a hybrid's on the slab, corrected to the named method on a cluster that is cut from it, and so isn't independent of that hybrid's."}], "members": [{"member": "F₂", "note": "Its own record lists a doubt. A search for the etchant's first reaction there has a record of its own. In its product one of the etchant's halogens bridges two atoms.", "r²SCAN+rVV10": -2.16, "HSE06-D3(BJ)": -1.98, "rev-vdW-DF2": -1.88, "RPBE": -0.99}, {"member": "HCl", "note": "Its own record lists a doubt.", "r²SCAN+rVV10": 1.1, "HSE06-D3(BJ)": 1.0, "rev-vdW-DF2": 1.14, "RPBE": 1.72, "ωB97M-V on a cluster": 1.1}, {"member": "HF", "note": "Its own record lists a doubt.", "r²SCAN+rVV10": 0.49, "HSE06-D3(BJ)": 0.61, "rev-vdW-DF2": 0.63, "RPBE": 1.06, "ωB97M-V on a cluster": 0.55}, {"member": "H₂O", "note": "Its own record lists a doubt.", "r²SCAN+rVV10": 0.9, "HSE06-D3(BJ)": 0.96, "rev-vdW-DF2": 1.01, "RPBE": 1.55, "ωB97M-V on a cluster": 0.93}, {"member": "H₂O₂", "note": "Its own record lists a doubt.", "r²SCAN+rVV10": -0.3, "HSE06-D3(BJ)": -0.29, "rev-vdW-DF2": -0.05, "RPBE": 0.88}], "agreement": {"margin": 0.03, "all methods but RPBE and ωB97M-V on a cluster": {"on_each_member's_sign": {"agree": 5, "disagree": 0}, "on_each_pair's_order": {"agree": 10, "disagree": 0}}, "all methods": {"on_each_member's_sign": {"agree": 4, "disagree": 1}, "on_each_pair's_order": {"agree": 10, "disagree": 0}}, "HSE06-D3(BJ) against r²SCAN+rVV10": {"on_each_member's_sign": {"agree": 5, "disagree": 0}, "on_each_pair's_order": {"agree": 10, "disagree": 0}, "mean_difference": 0.054, "mean_absolute_difference_as_percent_of_the_mean_size": 9.5, "mean_absolute_difference_in_changes_between_members_as_percent_of_their_mean_size": 8.7}, "rev-vdW-DF2 against r²SCAN+rVV10": {"on_each_member's_sign": {"agree": 5, "disagree": 0}, "on_each_pair's_order": {"agree": 10, "disagree": 0}, "mean_difference": 0.164, "mean_absolute_difference_as_percent_of_the_mean_size": 16.6, "mean_absolute_difference_in_changes_between_members_as_percent_of_their_mean_size": 8.0}, "RPBE against r²SCAN+rVV10": {"on_each_member's_sign": {"agree": 4, "disagree": 1}, "on_each_pair's_order": {"agree": 10, "disagree": 0}, "mean_difference": 0.838, "mean_absolute_difference_as_percent_of_the_mean_size": 84.6, "mean_absolute_difference_in_changes_between_members_as_percent_of_their_mean_size": 22.9}, "ωB97M-V on a cluster against r²SCAN+rVV10": {"on_each_member's_sign": {"agree": 3, "disagree": 0}, "on_each_pair's_order": {"agree": 3, "disagree": 0}, "mean_difference": 0.03, "mean_absolute_difference_as_percent_of_the_mean_size": 3.6, "mean_absolute_difference_in_changes_between_members_as_percent_of_their_mean_size": 9.8}}}, {"quantity": "the adsorption energy, in eV", "methods_and_checks": [{"for": ["HCl", "HF", "H₂O"], "about": "Plane-wave PAW DFT on slabs in VASP 6.6.1, with no zero-point terms. A learned potential proposed the structures, r²SCAN+rVV10 converged them, and any other method is a single point on those. Where 17 saddles from the same search were set against experiments, mostly for small molecules on silicon and metals, r²SCAN+rVV10's energy from the gas was off by 0.38 eV on average (70% of their mean size), and too low in 16. Against seven measured activation energies of eliminations from silanes, halodisilanes and germanes in the gas, r²SCAN+rVV10 with zero-point terms was off by 0.18 eV on average (8%), and missed our mark on the changes between like reactions (0.28 eV off, or about 100% of their mean size). On those molecules ωB97M-V (7%) and CCSD(T) (5%) met our marks. The highest step of one atom's removal didn't predict the measured activation energies of eight whole etches of Si and SiO₂, and missed our mark. Three of those, all by halogens or their atoms, had a stage for which no path to a stable product was found, and the other five were off by 0.8 eV on average (about 80%). These checks, and any counts of repeated searches, are from calculations in our DFT code, another code. The quickest 26 of 28 steps that were searched afresh in both codes had the same sort of outcome, though in one a search found only a part of the path. Their r²SCAN+rVV10 barriers and other energies differed by a mean 0.018 eV (under 2%), and by at most 0.05 eV but for two reaction energies (0.13 and 0.28 eV), whose searches probably found different products. The other 2 weren't compared. RPBE has no dispersion term, so can put a state that dispersion binds, as it does a large adsorbed molecule, far too high. The methods' agreement is therefore also counted without it. A value “on a cluster” is a hybrid's on the slab, corrected to the named method on a cluster that is cut from it, and so isn't independent of that hybrid's."}, {"for": ["H₂O₂"], "about": "Plane-wave PAW DFT on slabs in VASP 6.6.1, with no zero-point terms. A learned potential proposed the structures, r²SCAN+rVV10 converged them, and any other method is a single point on those. Where 17 saddles from the same search were set against experiments, mostly for small molecules on silicon and metals, r²SCAN+rVV10's energy from the gas was off by 0.38 eV on average (70% of their mean size), and too low in 16. Against seven measured activation energies of eliminations from silanes, halodisilanes and germanes in the gas, r²SCAN+rVV10 with zero-point terms was off by 0.18 eV on average (8%), and missed our mark on the changes between like reactions (0.28 eV off, or about 100% of their mean size). On those molecules ωB97M-V (7%) and CCSD(T) (5%) met our marks. The highest step of one atom's removal didn't predict the measured activation energies of eight whole etches of Si and SiO₂, and missed our mark. Three of those, all by halogens or their atoms, had a stage for which no path to a stable product was found, and the other five were off by 0.8 eV on average (about 80%). These checks, and any counts of repeated searches, are from calculations in our DFT code, another code. The quickest 26 of 28 steps that were searched afresh in both codes had the same sort of outcome, though in one a search found only a part of the path. Their r²SCAN+rVV10 barriers and other energies differed by a mean 0.018 eV (under 2%), and by at most 0.05 eV but for two reaction energies (0.13 and 0.28 eV), whose searches probably found different products. The other 2 weren't compared. RPBE has no dispersion term, so can put a state that dispersion binds, as it does a large adsorbed molecule, far too high. The methods' agreement is therefore also counted without it."}], "members": [{"member": "HCl", "note": "Its own record lists a doubt.", "r²SCAN+rVV10": -0.11, "HSE06-D3(BJ)": -0.16, "rev-vdW-DF2": -0.11, "RPBE": 0.04, "ωB97M-V on a cluster": -0.13}, {"member": "HF", "note": "Its own record lists a doubt.", "r²SCAN+rVV10": -0.1, "HSE06-D3(BJ)": -0.11, "rev-vdW-DF2": -0.09, "RPBE": 0.0, "ωB97M-V on a cluster": -0.09}, {"member": "H₂O", "note": "Its own record lists a doubt.", "r²SCAN+rVV10": -0.1, "HSE06-D3(BJ)": -0.11, "rev-vdW-DF2": -0.09, "RPBE": 0.05, "ωB97M-V on a cluster": -0.1}, {"member": "H₂O₂", "note": "Its own record lists a doubt.", "r²SCAN+rVV10": -0.17, "HSE06-D3(BJ)": -0.17, "rev-vdW-DF2": -0.16, "RPBE": 0.06}], "agreement": {"margin": 0.03, "all methods but RPBE and ωB97M-V on a cluster": {"on_each_member's_sign": {"agree": 4, "disagree": 0}, "on_each_pair's_order": {"agree": 2, "disagree": 0, "too_close_to_tell": 4}}, "all methods": {"on_each_member's_sign": {"agree": 0, "disagree": 3, "too_close_to_tell": 1}, "on_each_pair's_order": {"agree": 0, "disagree": 2, "too_close_to_tell": 4}}, "HSE06-D3(BJ) against r²SCAN+rVV10": {"on_each_member's_sign": {"agree": 4, "disagree": 0}, "on_each_pair's_order": {"agree": 2, "disagree": 0, "too_close_to_tell": 4}, "mean_difference": -0.0175, "mean_absolute_difference_as_percent_of_the_mean_size": 14.6, "mean_absolute_difference_in_changes_between_members_as_percent_of_their_mean_size": 68.2}, "rev-vdW-DF2 against r²SCAN+rVV10": {"on_each_member's_sign": {"agree": 4, "disagree": 0}, "on_each_pair's_order": {"agree": 3, "disagree": 0, "too_close_to_tell": 3}, "mean_difference": 0.0075, "mean_absolute_difference_as_percent_of_the_mean_size": 6.3, "mean_absolute_difference_in_changes_between_members_as_percent_of_their_mean_size": 13.6}, "RPBE against r²SCAN+rVV10": {"on_each_member's_sign": {"agree": 0, "disagree": 3, "too_close_to_tell": 1}, "on_each_pair's_order": {"agree": 0, "disagree": 1, "too_close_to_tell": 5}, "mean_difference": 0.158, "mean_absolute_difference_as_percent_of_the_mean_size": 131.2, "mean_absolute_difference_in_changes_between_members_as_percent_of_their_mean_size": 177.3}, "ωB97M-V on a cluster against r²SCAN+rVV10": {"on_each_member's_sign": {"agree": 3, "disagree": 0}, "on_each_pair's_order": {"agree": 0, "disagree": 0, "too_close_to_tell": 3}, "mean_difference": -0.00333, "mean_absolute_difference_as_percent_of_the_mean_size": 9.7, "mean_absolute_difference_in_changes_between_members_as_percent_of_their_mean_size": null}}}]}